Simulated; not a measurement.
{"title": "Dissociative adsorption, on bare RuO₂(110): Hf(NMe₂)₄ dissociates at its bond to NMe₂", "sort": "dissociative adsorption", "process": "Steps of this sort occur in chemical vapour and atomic layer deposition. These molecules and this surface are one of many combinations that were calculated for comparison, and need not be a working process.", "equation": "Hf(NMe₂)₄ → Hf(NMe₂)₃* + NMe₂*", "notation": "A star marks what is bound to the surface. NMe₂ is dimethylamido.", "surface": "bare RuO₂(110)", "molecules": ["Hf(NMe₂)₄, tetrakis(dimethylamido)hafnium (TDMAH)"], "series": [{"series": "on several surfaces: Hf(NMe₂)₄ dissociates at its bond to NMe₂", "what_changes": "the surface", "here": "bare RuO₂(110)"}, {"series": "on bare RuO₂(110): M(NMe₂)₄ dissociates at its bond to NMe₂", "what_changes": "the central atom M", "here": "Hf"}, {"series": "on bare RuO₂(110): HfL₄ dissociates at its bond to L", "what_changes": "the ligand L", "here": "NMe₂"}], "method": {"slab": "The slab was cut from the bulk crystal, with 3 trilayers. The lowest is held at the bulk's places. The cell has r²SCAN+rVV10's own lattice constants. For this record DFT relaxed all but the 36 held atoms of the slab's 108 (Ru₃₆O₇₂), in a periodic cell of 11.25 by 11.25 Å at 112° (1.18 nm²) that is 30 Å high.", "dft": "Plane-wave PAW DFT in our DFT code, with a cutoff of 540 eV (around which the plane waves fade out), a 3×3 mesh of k-points centred on Γ, Gaussian smearing of 0.2 eV and a dipole correction. Each gas is one molecule in a box, at the same cutoff. Structures were converged on r²SCAN+rVV10's own forces, to 0.03 eV/Å unless a doubt says otherwise, by our optimiser, in which a learned potential only chooses the next point. Each energy is then a single point with a search for lower electronic states, magnetic ones included. That search keeps the metal's magnetic order.", "search": "Paths were searched with the potential PET-MAD (PET-MAD-S 1.6, learned from r²SCAN without spin), with D3(BJ) added. From 10 choices of reacting atoms it relaxed 336 poses with the bonds half made, tried to climb from 50 of them to saddles, and drove the bonds from 30 other starts, and found 20 paths, repeats included. The choices were of these sorts: with the molecule's Hf brought to an O atom bonded to two Ru, and its N to a Ru atom bonded to five O; with the molecule's Hf brought to an O atom bonded to three Ru, and its N to a Ru atom bonded to five O; over one Ru atom; with the molecule's Hf brought to a Ru atom bonded to five O, and its N to a Ru atom bonded to five O; with only the ligand brought to a Ru atom bonded to five O. A second learned potential made 192 further searches for saddles and relaxed 200 poses of the adsorbed gas. 3 of the lowest paths were then tried in DFT. A path, or another reaction altogether, may exist.", "warnings": "The optimiser's points go through the program's interface for dynamics, which can warn of a trajectory's energy whenever the search jumps to an unrelated structure. A real change of electronic state at a given structure shows against its single point, and is then listed as a doubt."}, "known_errors": ["This sort of step missed our check against measurements. Against 10 barriers from the gas to the dissociation of H₂, CH₄ and NH₃ on elemental metals, derived from experiments, r²SCAN+rVV10 was off by 0.34 eV on average (55% of their mean size), and too low in 9. Of 24 differences over 0.3 eV between those cases, r²SCAN+rVV10 had the right sign in 24, and was off by 0.26 eV (35%) on average. Most of the references are for a rigid face, where ours relaxes. That of H₂ on Ru is on the way in from the gas, where ours is a later saddle. No precursor was checked.", "In 97 random steps of this kind, searched with one potential, a second search with twice the tries found a path more than 0.1 eV lower, or one with no barrier, in 16, where barriers averaged 0.9 eV. Three slower ones hadn't ended, and neither search can find a mechanism that wasn't among its routes.", "On our structures, mostly of non-metals, VASP's single points repeated 133 of r²SCAN+rVV10's barriers to 0.008 eV on average (1% of their mean size), and 159 reaction energies to 0.012 eV (1%). A finer k-mesh moved such values by under 0.01 eV on average (under 1%), and by 0.17 eV at most.", "Energies are electronic ones, extrapolated to no smearing, with no zero-point, thermal or entropy terms and no spin–orbit coupling. They hold for this slab and coverage, and the slab's size wasn't varied for this case."], "reacting_bonds": {"where_the_product's_search_began": "with the molecule's Hf brought to an O atom bonded to two Ru, and its N to a Ru atom bonded to five O", "bonds_to_break": ["Hf109–N111"], "pairs_that_the_search_drew_together": ["Hf109–O106", "N111–Ru82"]}, "outcome": "No path for this step was found, so the barrier is unknown. One search ended thus: “The search hadn't ended after 179 DFT calculations.” The product is the lowest that a separate search with the potential found, relaxed by DFT.", "values": [{"quantity": "barrier", "definition": "No path was found.", "eV": null}, {"quantity": "adsorption energy", "definition": "The energy of the adsorbed complex less that of the reactants apart. It's negative where the gas binds, before it reacts. Only places near the reacting sites were searched.", "eV": {"r²SCAN+rVV10": -4.8, "rev-vdW-DF2": -4.07, "RPBE": -0.25}}, {"quantity": "reaction energy", "definition": "The energy of the surface after the step less that of the reactants apart. It's negative where the step releases energy.", "eV": {"r²SCAN+rVV10": -6.49, "rev-vdW-DF2": -5.84, "RPBE": -1.72}}], "notes": ["In rev-vdW-DF2 the atoms' moments differ much from r²SCAN+rVV10's in the surface before the step, the adsorbed complex and the surface after the step.", "In RPBE the atoms' moments differ much from r²SCAN+rVV10's in the surface before the step, the adsorbed complex and the surface after the step."], "states": {"about": "All of these are r²SCAN+rVV10's, unless a key names another method. An atom's number is its place in the cell, and a bonded neighbour is any atom within about 1.3 times the sum of the covalent radii, which at a saddle can be a mere contact. Energies count from the surface before the step, with any arriving gas far away. Atoms' moments are Hirshfeld's. Where a molecule has no bound empty level, its LUMO is a state of its box. A d band's centre is taken from 10 eV below the Fermi level to 5 eV above. The dipole is the whole cell's, and is positive where its positive end is on top.", "in_order": [{"state": "the surface before the step", "is": "a minimum", "bonded_neighbours_Å": {"Ru82": "O70 1.85, O94 1.97, O92 1.97, O99 1.97, O102 1.97", "O106": "Ru88 1.91, Ru86 1.91"}, "bader_charges_e": {"Ru82": 1.73, "O106": -0.82}, "moments_muB": {"cell": 10.12, "Ru82": -0.88, "O106": 0.41}, "work_function_eV": 5.67, "d_band_centres_from_the_fermi_level_eV": {"Ru82": -1.42}, "cell's_moment_by_method_muB": {"r²SCAN+rVV10": 10.1, "rev-vdW-DF2": 6.4, "RPBE": 7.6}, "dipole_e_Å": 0.07}, {"state": "the arriving gas", "is": "a molecule of HfC₈H₂₄N₄", "lengths_Å": {"Hf109–N111": 2.03}, "bonded_neighbours_Å": {"Hf109": "N111 2.03, N129 2.03, N138 2.04, N120 2.04", "N111": "C112 1.44, C110 1.45, Hf109 2.03"}, "bader_charges_e": {"Hf109": 2.4, "N111": -1.27}, "homo_lumo_gap_eV": {"r²SCAN+rVV10": 4.44}}, {"state": "the adsorbed complex", "is": "a minimum off the path, the lowest that was found with the gas whole, which may lie at another site", "energy_eV": -4.8, "lengths_Å": {"Hf109–N111": 2.21, "Hf109–Ru86": 2.69, "Hf109–O104": 2.08}, "bonded_neighbours_Å": {"Ru86": "O92 1.90, O76 1.97, O74 1.97, O98 2.00, O106 2.02, O104 2.04", "O104": "Ru86 2.04, Ru85 2.05, Hf109 2.08", "Hf109": "O104 2.08, O106 2.12, O98 2.31, N138 2.16, N111 2.21, N120 2.40, N129 2.40", "N111": "C112 1.43, C110 1.44, Hf109 2.21"}, "bader_charges_e": {"Ru86": 1.77, "O104": -1.09, "Hf109": 2.58, "N111": -1.02, "sum over the atoms from the gas": 1.16}, "moments_muB": {"cell": 9.63, "Ru86": 1.05, "O104": 0.09, "Hf109": -0.02, "N111": 0.48}, "work_function_eV": 3.94, "dipole_e_Å": 1.2, "other_bonds_since_the_reactants": "Ru81–N120, Ru84–N129, O98–Hf109 and O104–Hf109 formed"}, {"state": "the surface after the step", "is": "a minimum", "energy_eV": -6.49, "lengths_Å": {"Hf109–N111": 4.77, "Hf109–O106": 2.07, "N111–Ru82": 1.89}, "bonded_neighbours_Å": {"Ru82": "N111 1.89, O102 1.98, O94 1.98, O99 1.99, O70 1.99, O92 1.99", "O106": "Ru88 2.04, Ru86 2.08, Hf109 2.07", "Hf109": "N129 2.04, N120 2.30, N138 2.30, O106 2.07, O107 2.12, O100 2.27", "N111": "C110 1.44, C112 1.44, Ru82 1.89"}, "bader_charges_e": {"Ru82": 1.8, "O106": -1.11, "Hf109": 2.55, "N111": -0.97, "sum over the atoms from the gas": 1.06}, "moments_muB": {"cell": 9.57, "Ru82": -0.05, "O106": 0.08, "Hf109": 0.0, "N111": 0.0}, "work_function_eV": 4.21, "cell's_moment_by_method_muB": {"r²SCAN+rVV10": 9.6, "rev-vdW-DF2": 4.8, "RPBE": 6.2}, "dipole_e_Å": 1.03, "other_bonds_since_the_reactants": "Ru79–N138, Ru81–N120, O100–Hf109 and O107–Hf109 formed"}]}, "structures": {"about": "Positions in Å of the reacting groups and the atoms that hold them, with the vacuum along +z. The slab is periodic in its plane, so two bonded atoms may be printed a cell apart. The minima and saddles are r²SCAN+rVV10's.", "the surface before the step": "O70 1.77 2.61 11.57; Ru79 -3.37 6.10 13.42; Ru81 5.32 7.84 13.42; Ru82 1.77 2.61 13.42; Ru86 2.26 6.10 13.66; Ru88 4.83 4.36 13.66; O92 1.16 4.48 13.61; O94 3.73 2.74 13.61; O99 2.38 0.74 13.61; O100 5.92 5.97 13.61; O102 -0.19 2.49 13.61; O106 3.54 5.23 14.78; O107 6.11 3.48 14.78", "the surface after the step": "O70 1.77 2.62 11.61; Ru79 7.88 6.05 13.61; Ru81 5.28 7.83 13.60; Ru82 1.76 2.59 13.61; Ru86 2.22 6.09 13.58; Ru88 4.77 4.26 13.48; O92 1.15 4.48 13.62; O94 3.74 2.68 13.57; O99 2.38 0.70 13.50; O100 5.88 5.92 13.59; O102 -0.22 2.48 13.54; O106 3.66 5.27 14.85; O107 6.11 3.60 14.85; Hf109 5.50 5.41 15.77; C110 0.70 3.09 16.27; N111 1.75 2.49 15.50; C112 2.72 1.71 16.22; H113 0.60 4.15 16.00; H114 -0.26 2.60 16.05; H115 0.89 3.02 17.34; H116 2.62 0.65 15.96; H117 2.61 1.83 17.29; H118 3.74 2.03 15.94; C119 3.69 7.87 16.25; N120 5.05 7.66 15.74; C121 5.86 8.63 16.50; H122 3.31 8.86 15.93; H123 2.98 7.11 15.92; H124 3.71 7.88 17.34; H125 6.84 8.76 16.07; H126 5.95 8.30 17.55; H127 5.37 9.61 16.49; C128 3.60 4.68 18.11; N129 4.94 5.04 17.70; C130 5.82 5.19 18.84; H131 2.95 4.59 17.24; H132 3.17 5.44 18.78; H133 3.59 3.72 18.66; H134 6.81 5.51 18.54; H135 5.43 5.94 19.55; H136 5.93 4.25 19.40; C137 8.44 4.56 16.29; N138 7.78 5.78 15.79; C139 8.49 6.86 16.49; H140 7.94 3.64 16.00; H141 9.48 4.52 15.91; H142 8.52 4.60 17.38; H143 8.28 7.83 16.07; H144 8.23 6.87 17.56; H145 9.57 6.71 16.41"}, "notes_on_the_results": {"doubts": ["This slab's lowest state is magnetic in r²SCAN+rVV10, and more weakly so in RPBE, which wasn't checked against a measurement."]}, "run_times": ["search for the step's paths with the learned potential PET-MAD and D3(BJ), 2 runs (145 atoms): 6,868 to 11,011 s each on 16 vCPUs (AMD EPYC).", "first guesses at the step's saddles with the learned potential PET-MAD and D3(BJ), 2 runs (145 atoms): 670 to 848 s each on 16 vCPUs (AMD EPYC).", "searches for saddles and their ends with a learned potential, and not DFT, 6 runs (145 atoms): 20 to 575 s each on one shared H100.", "turning groups about their bonds, with no energies, 2 runs: 3 to 4 s each on 4 vCPUs (AMD EPYC, Intel Xeon).", "relaxations with a learned potential, and not DFT, 3 runs (145 atoms): 77 to 81 s each on one shared H100.", "checks of the proposed structures with the learned potential PET-MAD and D3(BJ), 3 runs (145 atoms): 30 to 440 s each on 8 vCPUs (AMD EPYC).", "r²SCAN+rVV10 relaxation in our DFT code, with the learned potential PET-MAD choosing the steps, 8 runs (108 to 145 atoms): 681 to 2,141 s each on 32 vCPUs (AMD EPYC, Intel Xeon).", "r²SCAN+rVV10 single point in our DFT code, with a search for lower electronic states, 8 runs (108 to 145 atoms): 464 to 2,356 s each on 32 vCPUs (AMD EPYC, AMD EPYC 9755, Intel Xeon).", "r²SCAN+rVV10 relaxation of a molecule in our DFT code, with the learned potential PET-MAD choosing the steps (37 atoms): 97 s on 16 vCPUs (AMD EPYC).", "r²SCAN+rVV10 single point of a molecule in our DFT code, with a search for lower electronic states (37 atoms): 53 s on 16 vCPUs (AMD EPYC).", "r²SCAN+rVV10 search for saddles and their ends in our DFT code, with the learned potential PET-MAD choosing the steps, 2 runs (145 atoms): 54,163 to 54,374 s each on 32 vCPUs (Intel Xeon).", "search for the lowest product with the learned potential PET-MAD and D3(BJ) (145 atoms): 1,377 s on 16 vCPUs (AMD EPYC).", "rev-vdW-DF2 single point of a molecule in our DFT code, with a search for lower electronic states (37 atoms): 39 s on 16 vCPUs (AMD EPYC).", "RPBE single point of a molecule in our DFT code, with a search for lower electronic states (37 atoms): 22 s on 16 vCPUs (AMD EPYC).", "rev-vdW-DF2 single point in our DFT code, with a search for lower electronic states, 4 runs (108 to 145 atoms): 371 to 714 s each on 32 vCPUs (AMD EPYC, AMD EPYC 9755, Intel Xeon).", "RPBE single point in our DFT code, with a search for lower electronic states, 4 runs (108 to 145 atoms): 214 to 567 s each on 32 vCPUs (AMD EPYC, Intel Xeon).", "r²SCAN+rVV10 force constants by finite differences in our DFT code, 4 runs (108 to 145 atoms): 4,048 to 8,437 s each on 32 vCPUs (AMD EPYC, Intel Xeon).", "r²SCAN+rVV10 force constants by finite differences in our DFT code (37 atoms): 379 s on 16 vCPUs (AMD EPYC)."]}